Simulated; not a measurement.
{"formula": "Sc2MgMn", "space_group": "P4/mmm", "property": "plasma frequency and Fermi velocity", "method": {"name": "r²SCAN", "program": "The DFT code and BoltzTraP2 26.3.1", "known_error": "In our tests on 28 metals, its plasma frequencies missed the measured ones by 13% in the median and were mostly too high, most of all in the magnets Fe and FeSn, at 1.7 and 2.6 times the measured."}, "notes": ["BoltzTraP2 interpolated the bands from 228 irreducible k-points. The sums over the Fermi surface are at 300 K, without spin–orbit coupling. The plasma frequency is Drude's, unscreened. All electrons are taken to have one mean free path λ, which isn't calculated. Correlations that make electrons heavier are left out.", "These are the figures of the magnetic order that is given, and can change much with that order.", "The remaining notes are on the crystal's structure and ground state.", "r²SCAN can give a metal moments that are too large, or that the real one lacks, and can choose the wrong order."], "values": {"plasma_frequency_eV": 3.62, "rms_fermi_velocity_1e5_m_per_s": 3.37, "resistivity_times_mean_free_path_1e-16_ohm_m2": 15.4, "lowest_plasma_frequency_eV": 3.2, "highest_plasma_frequency_eV": 3.82, "resistivity_times_mean_free_path_along_best_axis_1e-16_ohm_m2": 15.3, "resistivity_times_mean_free_path_along_worst_axis_1e-16_ohm_m2": 15.5, "spin_polarisation_of_current_percent": 58}, "structure": {"cell": {"a": 3.429, "c": 7.288}, "sites": [["Sc", "2g", 0, 0, 0.2766], ["Mg", "1c", 0.5, 0.5, 0], ["Mn", "1d", 0.5, 0.5, 0.5]], "relaxed_in": "r²SCAN", "starting_structure": "a calculated one from the Alexandria database"}, "ground_state": {"method": "r²SCAN", "program": "dft", "energy_above_hull_meV_per_atom": 3, "magnetic_order": "ferromagnetic"}, "notes_on_the_results": {"notes": ["The plasma frequency is 3.82 eV in the ab plane and 3.20 along c, with a root mean square of 3.62.", "The resistivity times λ is 15.3 × 10⁻¹⁶ Ω m² in the ab plane and 15.5 along c, with a harmonic mean of 15.4.", "The mean plasma frequency is 3.22 eV for the majority spin and 1.66 eV for the minority spin, which add in squares. In these sums the two spins have 0.30 and 0.64 states per eV and atom, with root-mean-square velocities of 5.30 and 1.87 × 10⁵ m/s. With one relaxation time, the current's spin polarisation is 58%, in favour of the majority spin."]}, "run_times": {"this_property": ["r²SCAN single point with band energies, 3 runs (4 atoms, 3,136 k-points, spin-polarised): from 15 s (bands at 320 k-points) to 20 s (bands at 228 k-points) on 16 vCPUs (AMD EPYC), summing to 51 s.", "BoltzTraP2, band interpolation and Boltzmann transport, 2 runs (4 atoms, 9 bands): 13 s (228 irreducible k-points) and 14 s (93 irreducible k-points) on 4 vCPUs (AMD EPYC).", "Together these used 15 vCPU-minutes."]}}